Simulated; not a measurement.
{"formula": "Ho2Ni3Si5", "space_group": "Ibam", "property": "Bader charges", "method": {"name": "r²SCAN, with Bader's analysis of the density", "program": "our DFT code", "known_error": "In our tests on ten compounds of lanthanides with 4f in the core, our DFT code's charge on the lanthanide was 0.03 to 0.08 e higher than VASP's, and no other element's differed by more."}, "notes": ["Sites are numbered by element in the order of the structure's list, and are given only where an element's atoms differ by 0.05 e or more.", "A Bader charge is not an oxidation state: in a salt it's usually smaller, and in an alloy it also counts how the atoms share the space.", "Our own script averages the atoms' charges, and gives any maximum of the density on a bond between two like atoms of a non-metal or metalloid to those atoms.", "Electrons between the atoms, as in an electride, count as an atom's unless the density has a maximum there.", "The remaining notes are on the crystal's structure and ground state.", "Ho is calculated as trivalent, with its 4f electrons held in the core, so their moment and levels are left out. Its PAW file is pslibrary's, regenerated with an added f projector that was set by agreement with VASP."], "structure": {"cell": {"a": 9.522, "b": 11.009, "c": 5.605}, "sites": [["Ho", "8j", 0.2363, 0.369, 0], ["Ni", "4a", 0, 0, 0.25], ["Ni", "8j", 0.1136, 0.6339, 0], ["Si", "4b", 0.5, 0, 0.25], ["Si", "8g", 0, 0.235, 0.25], ["Si", "8j", 0.1514, 0.1076, 0]], "relaxed_in": "r²SCAN", "starting_structure": "a calculated one from the Materials Project"}, "values": {"mean_charges_e": {"Ho": 1.59, "Ni": -0.84, "Si": -0.13}, "charges_of_unlike_sites_e": {"Ni1": -0.49, "Ni2": -1.01, "Si1": 0.09, "Si2": -0.08, "Si3": -0.3}, "mean_basin_volumes_Å3": {"Ho": 14.8, "Ni": 14.2, "Si": 14.9}}, "ground_state": {"method": "r²SCAN", "program": "our DFT code", "energy_above_hull_meV_per_atom": 0, "magnetic_order_without_4f_moments": "none"}, "run_times": {"this_property": ["Our DFT code, r²SCAN single point with Bader charges (20 atoms, 360 k-points): 33 s on 16 vCPUs (AMD EPYC)."]}}